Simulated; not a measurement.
{"material": "amorphous SiO₂/largely crystalline HfO₂ with an oxide layer of 50% Ba and 50% W", "family": "dipole layers between amorphous silica and largely crystalline hafnia", "design": {"dopant": "Ba", "codopant": "W", "share": 50}, "added_cations_1e14_per_cm2": {"Ba": 3.63, "W": 3.63}, "method": "Learned potentials made this structure. NEP89 quenched the two films, and PET-MAD relaxed them, and then, with every mass set to 25 u, melted the middle of the stack at 5000 K, held it at 3200 K for 4.5 ps, cooled it to 1400 K in 9 ps and then to 100 K, and relaxed it. r²SCAN at 500 eV (PAW, Γ point, dipole correction) then relaxed it for up to 12 steps, towards 0.12 eV/Å. Atoms tagged 0 stayed where the potentials put them, and those tagged 2 moved as one body. The undoped stacks' and crystalline oxides' values were calculated beforehand in the DFT code, with the same PAW files. A threshold shift is the vacuum step of a blank, which is the same stack with a layer of HfO₂, less this stack's.", "check_against_measurements": "This method missed its check: for six elements, differences between mean shifts were 0.32 V off, where 0.25 was allowed and predicting no change gives 0.44. That supports a large change's direction, and not its size. The other quantities are unchecked. No measured shift was compared for Ba. No measured shift was compared for W.", "limits": "There is no silicon channel, gate metal or fixed charge, and the layer was put at the interface by hand. The potentials have no explicit long-range electrostatics. PET-MAD's energies favour large dipoles more than r²SCAN's do, so it probably exaggerates differences between layers. The slab's free faces can set its gap. The melt's height is fixed by an assumed volume for each oxide, which the added thickness mostly repeats.", "note": "This is one small glass. Its step scatters from glass to glass by 0.6 to 1.2 V, depending on the layer, so only the mean of many is a prediction. A state's shares are as the DFT code divides it among the atoms, and another division would give other shares.", "zero_of_the_shifts": "The blank only adds HfO₂ to HfO₂, which should shift nothing, yet its vacuum step lies 0.26 ± 0.05 V from that of the stack with no layer, for an unknown cause. So the zero of these shifts is unsure by about that much, and those from the blank were mostly more negative than the measured ones.", "threshold_shift_of_all_cells_V": {"mean": -0.804, "standard_error": 0.086, "cells": 128, "mean_from_the_stack_with_no_layer": -0.54}, "r2SCAN": {"vacuum_step_hafnia_less_silica_eV": -1.32, "slab_gap_eV": 2.66, "highest_filled_state_shares": {"O": 0.94, "Si": 0.04, "Hf": 0.0, "Ba": 0.01, "W": 0.01}, "lowest_empty_state_shares": {"O": 0.38, "Si": 0.0, "Hf": 0.07, "Ba": 0.0, "W": 0.54}, "threshold_shift_V": 0.043, "largest_force_left_eV_per_angstrom": 0.111, "dopants": {"Ba": {"effective_coordination_number": 5.65, "oxygen_bond_angstrom": 2.694, "share_of_its_oxygens_on_Si": 0.28, "share_of_its_oxygens_on_Hf": 0.56}, "W": {"effective_coordination_number": 4.63, "oxygen_bond_angstrom": 1.835, "share_of_its_oxygens_on_Si": 0.2, "share_of_its_oxygens_on_Hf": 0.6}}, "Si_O_Si_bridges": 43, "oxygens_on_one_Si": 10, "O_O_bonds": 0}, "structure_from_the_learned_potentials": {"cell_angstrom": [10.5, 10.5, 30.0], "elements": "O O O O O O Si O Si Si Si O O O O O Si Si Si O O O O O O Si Si Si O O O Si O O O O Si O O O O Si O O O O Si Si O O Si Si O O Si O O O O O Si Si Si Si O O O Si O O O Si O O Hf O O Hf Hf Hf O O O Hf O O O O Hf O O O Hf O O Hf O O O O Hf O Hf O O Hf O O O O O O Hf Hf Hf O Hf Hf O O O Hf Hf O Hf O O O Hf O Hf O O O O O O O O Hf Hf O O Hf O Ba O W O O O O O Ba O W Ba O O O Ba O O O O W O W", "tags": "010001100100101110101101100111011110100001101111011100001100000110101010222211121121122122122121222111221222211122111111122211121211212121222211111111111111111111111111", "positions_angstrom": [[2.609, 7.785, 8.126], [6.965, 1.801, 18.014], [5.663, 5.964, 8.343], [4.306, 8.141, 6.178], [8.296, 1.01, 6.014], [8.672, 7.847, 12.093], [8.976, 2.343, 10.875], [8.242, 5.737, 7.338], [5.286, 4.387, 8.276], [9.405, 4.65, 12.647], [10.488, 8.053, 6.292], [6.395, 3.799, 7.267], [6.211, 5.706, 15.635], [2.153, 3.563, 5.558], [5.458, 3.856, 9.773], [1.063, 9.661, 9.542], [1.446, 5.74, 11.028], [8.825, 5.439, 5.851], [1.242, 8.108, 8.984], [3.838, 4.085, 7.614], [4.977, 1.327, 10.039], [2.738, 2.211, 14.264], [0.274, 1.742, 5.847], [7.362, 2.239, 10.771], [1.811, 8.097, 12.962], [6.728, 1.001, 6.344], [0.624, 3.317, 6.092], [3.759, 8.867, 16.362], [7.932, 6.87, 9.566], [9.723, 0.886, 10.644], [6.477, 1.127, 7.972], [5.714, 0.191, 9.153], [9.22, 10.205, 13.254], [6.265, 9.657, 10.309], [2.886, 6.068, 11.716], [6.797, 8.0, 7.362], [0.659, 3.363, 9.204], [1.538, 8.068, 5.774], [9.853, 0.628, 8.042], [2.889, 5.972, 6.102], [6.051, 10.086, 5.92], [3.203, 7.455, 12.569], [1.269, 1.846, 9.394], [4.785, 4.361, 5.198], [6.256, 7.172, 11.436], [1.527, 4.454, 10.028], [8.203, 9.016, 13.202], [0.243, 0.566, 9.391], [9.567, 6.902, 5.554], [9.608, 3.314, 9.72], [5.792, 8.732, 11.595], [7.81, 6.784, 11.189], [9.976, 4.324, 5.522], [4.895, 9.647, 8.242], [7.15, 6.618, 8.155], [6.222, 2.207, 5.36], [4.187, 8.524, 11.809], [1.046, 7.076, 10.198], [7.487, 4.775, 5.088], [0.604, 3.731, 7.646], [3.409, 4.463, 6.08], [5.507, 8.925, 6.924], [6.265, 3.812, 5.647], [5.77, 2.583, 10.695], [10.294, 9.158, 15.843], [0.049, 7.833, 7.943], [9.416, 3.036, 12.279], [2.859, 7.511, 6.542], [0.338, 5.37, 12.171], [9.984, 9.557, 5.942], [6.627, 9.336, 12.85], [9.77, 0.587, 6.435], [8.89, 3.673, 22.898], [1.897, 8.924, 22.904], [7.14, 10.338, 23.383], [3.64, 1.278, 24.912], [8.717, 0.506, 19.577], [1.174, 9.351, 17.39], [1.8, 3.72, 20.758], [5.392, 2.425, 24.486], [3.524, 5.031, 16.647], [5.159, 2.924, 12.16], [3.646, 8.969, 24.863], [5.718, 0.721, 16.68], [5.031, 4.763, 18.998], [1.894, 6.202, 23.095], [7.143, 6.529, 24.907], [1.346, 7.374, 17.672], [7.142, 5.088, 23.381], [1.893, 3.674, 22.9], [10.34, 2.749, 20.292], [5.395, 3.671, 22.899], [3.642, 10.337, 23.386], [0.004, 7.586, 20.369], [8.892, 8.922, 22.901], [8.902, 4.199, 20.758], [0.144, 6.529, 24.909], [5.391, 0.951, 23.097], [7.143, 1.279, 24.907], [4.361, 4.248, 14.254], [0.29, 0.957, 19.599], [7.077, 5.008, 21.292], [8.891, 2.426, 24.482], [3.644, 3.72, 24.857], [0.241, 5.004, 21.274], [1.894, 7.673, 24.487], [1.893, 0.952, 23.096], [0.142, 1.28, 24.91], [3.644, 6.527, 24.908], [5.123, 1.884, 20.194], [5.684, 10.22, 19.096], [3.619, 4.507, 21.29], [0.142, 10.339, 23.385], [3.643, 5.088, 23.381], [1.766, 8.488, 20.862], [5.022, 7.492, 19.367], [5.463, 3.885, 20.681], [0.389, 5.92, 18.648], [9.047, 5.126, 19.07], [2.241, 1.882, 19.946], [0.644, 0.902, 17.65], [5.393, 7.674, 24.483], [1.892, 2.425, 24.485], [0.142, 8.97, 24.86], [3.765, 6.234, 18.555], [3.708, 9.777, 21.081], [6.985, 10.377, 21.229], [8.892, 0.949, 23.095], [9.038, 8.916, 20.409], [5.391, 8.923, 22.898], [5.645, 8.729, 20.68], [7.429, 7.89, 20.568], [5.393, 6.2, 23.092], [1.975, 4.699, 19.013], [7.14, 8.971, 24.857], [1.686, 9.878, 19.411], [7.142, 3.722, 24.859], [2.62, 6.973, 20.091], [0.14, 3.721, 24.856], [0.142, 5.089, 23.382], [8.893, 7.674, 24.486], [8.893, 6.201, 23.095], [0.226, 4.98, 16.939], [3.639, 0.478, 19.3], [7.38, 9.933, 16.857], [8.236, 4.412, 16.581], [4.945, 9.702, 15.705], [8.639, 8.698, 16.53], [2.318, 9.117, 15.646], [9.607, 9.045, 18.301], [3.954, 6.94, 13.972], [8.22, 5.302, 11.713], [9.302, 4.873, 14.21], [1.987, 2.999, 16.766], [8.472, 7.026, 17.016], [4.522, 5.697, 15.259], [1.142, 10.466, 13.339], [0.089, 10.146, 21.266], [7.42, 2.687, 20.552], [4.155, 7.314, 16.644], [0.606, 6.674, 14.861], [3.351, 9.456, 17.842], [4.122, 1.457, 17.576], [4.314, 0.552, 13.01], [5.655, 1.929, 15.073], [6.948, 1.129, 19.716], [8.15, 8.326, 14.732], [4.434, 2.115, 13.702]]}, "structure_after_r2SCAN": {"cell_angstrom": [10.5, 10.5, 30.0], "elements": "O O O O O O Si O Si Si Si O O O O O Si Si Si O O O O O O Si Si Si O O O Si O O O O Si O O O O Si O O O O Si Si O O Si Si O O Si O O O O O Si Si Si Si O O O Si O O O Si O O Hf O O Hf Hf Hf O O O Hf O O O O Hf O O O Hf O O Hf O O O O Hf O Hf O O Hf O O O O O O Hf Hf Hf O Hf Hf O O O Hf Hf O Hf O O O Hf O Hf O O O O O O O O Hf Hf O O Hf O Ba O W O O O O O Ba O W Ba O O O Ba O O O O W O W", "tags": "010001100100101110101101100111011110100001101111011100001100000110101010222211121121122122122121222111221222211122111111122211121211212121222211111111111111111111111111", "positions_angstrom": [[2.609, 7.785, 8.126], [7.032, 1.923, 17.862], [5.663, 5.964, 8.343], [4.306, 8.141, 6.178], [8.296, 1.01, 6.014], [8.731, 7.926, 12.016], [9.026, 2.356, 10.876], [8.242, 5.737, 7.338], [5.286, 4.387, 8.276], [9.486, 4.678, 12.613], [10.488, 8.053, 6.292], [6.395, 3.799, 7.267], [6.275, 5.846, 15.477], [2.153, 3.563, 5.558], [5.477, 3.824, 9.75], [1.078, 9.66, 9.526], [1.515, 5.74, 10.98], [8.825, 5.439, 5.851], [1.242, 8.107, 8.978], [3.838, 4.085, 7.614], [5.027, 1.286, 10.071], [2.734, 2.356, 14.212], [0.274, 1.742, 5.847], [7.416, 2.248, 10.744], [1.849, 8.176, 12.8], [6.728, 1.001, 6.344], [0.624, 3.317, 6.092], [3.81, 8.988, 16.202], [7.947, 6.893, 9.545], [9.773, 0.903, 10.64], [6.477, 1.127, 7.972], [5.747, 0.174, 9.141], [9.254, 10.294, 13.195], [6.377, 9.633, 10.236], [2.962, 6.127, 11.611], [6.797, 8.0, 7.362], [0.71, 3.361, 9.197], [1.538, 8.068, 5.774], [9.853, 0.628, 8.042], [2.889, 5.972, 6.102], [6.051, 10.086, 5.92], [3.249, 7.537, 12.442], [1.308, 1.836, 9.362], [4.785, 4.361, 5.198], [6.32, 7.186, 11.457], [1.611, 4.442, 9.996], [8.259, 9.089, 13.129], [0.266, 0.568, 9.376], [9.567, 6.902, 5.554], [9.671, 3.331, 9.736], [5.864, 8.755, 11.54], [7.874, 6.824, 11.167], [9.976, 4.324, 5.522], [4.895, 9.647, 8.242], [7.15, 6.618, 8.155], [6.222, 2.207, 5.36], [4.253, 8.589, 11.687], [1.032, 7.053, 10.165], [7.487, 4.775, 5.088], [0.604, 3.731, 7.646], [3.409, 4.463, 6.08], [5.507, 8.925, 6.924], [6.265, 3.812, 5.647], [5.823, 2.566, 10.675], [10.35, 9.214, 15.717], [0.049, 7.833, 7.943], [9.455, 3.057, 12.28], [2.859, 7.511, 6.542], [0.444, 5.347, 12.147], [9.984, 9.557, 5.942], [6.68, 9.404, 12.782], [9.77, 0.587, 6.435], [8.946, 3.778, 22.745], [1.954, 9.029, 22.752], [7.197, 10.443, 23.23], [3.697, 1.383, 24.759], [8.77, 0.624, 19.422], [1.234, 9.463, 17.245], [1.855, 3.851, 20.606], [5.448, 2.53, 24.333], [3.608, 5.146, 16.535], [5.223, 2.95, 12.125], [3.702, 9.074, 24.71], [5.773, 0.806, 16.582], [5.079, 4.888, 18.87], [1.95, 6.308, 22.942], [7.2, 6.634, 24.754], [1.427, 7.48, 17.564], [7.198, 5.193, 23.229], [1.949, 3.78, 22.748], [10.397, 2.889, 20.091], [5.452, 3.776, 22.746], [3.698, 10.442, 23.234], [0.076, 7.711, 20.231], [8.948, 9.027, 22.748], [8.953, 4.318, 20.608], [0.2, 6.634, 24.757], [5.447, 1.056, 22.945], [7.199, 1.384, 24.755], [4.412, 4.359, 14.132], [0.337, 1.076, 19.446], [7.124, 5.119, 21.145], [8.948, 2.531, 24.33], [3.7, 3.825, 24.704], [0.295, 5.118, 21.123], [1.951, 7.778, 24.334], [1.949, 1.057, 22.944], [0.198, 1.385, 24.757], [3.701, 6.632, 24.755], [5.186, 1.989, 20.065], [5.741, 10.342, 18.93], [3.674, 4.618, 21.145], [0.199, 10.444, 23.233], [3.699, 5.193, 23.228], [1.841, 8.618, 20.715], [5.144, 7.635, 19.136], [5.517, 3.996, 20.537], [0.413, 6.04, 18.502], [9.073, 5.249, 18.935], [2.288, 2.019, 19.777], [0.694, 1.002, 17.497], [5.45, 7.78, 24.33], [1.949, 2.53, 24.332], [0.198, 9.075, 24.708], [3.835, 6.379, 18.409], [3.776, 9.896, 20.932], [7.051, 10.489, 21.078], [8.949, 1.054, 22.942], [9.096, 9.027, 20.275], [5.447, 9.028, 22.746], [5.705, 8.835, 20.506], [7.491, 8.003, 20.452], [5.45, 6.305, 22.94], [2.034, 4.874, 18.892], [7.196, 9.076, 24.705], [1.748, 10.006, 19.265], [7.199, 3.827, 24.706], [2.78, 7.138, 20.002], [0.196, 3.826, 24.704], [0.199, 5.194, 23.23], [8.95, 7.78, 24.333], [8.95, 6.306, 22.943], [0.269, 5.076, 16.823], [3.682, 0.608, 19.161], [7.43, 10.005, 16.737], [8.241, 4.5, 16.481], [4.993, 9.828, 15.556], [8.693, 8.77, 16.421], [2.365, 9.229, 15.493], [9.676, 9.147, 18.17], [3.98, 7.047, 13.852], [8.325, 5.35, 11.67], [9.368, 4.946, 14.164], [2.044, 3.128, 16.701], [8.542, 7.105, 16.933], [4.582, 5.81, 15.128], [1.208, 10.55, 13.284], [0.142, 10.271, 21.116], [7.486, 2.811, 20.37], [4.206, 7.439, 16.487], [0.692, 6.749, 14.755], [3.404, 9.583, 17.681], [4.177, 1.574, 17.454], [4.264, 0.626, 13.01], [5.679, 2.032, 14.993], [6.999, 1.243, 19.567], [8.206, 8.368, 14.636], [4.427, 2.207, 13.653]]}, "run_times": ["melt and quench of 2 cells with the learned potential PET-MAD, 64 runs (168 atoms): 2,217 to 6,016 s each on 4 vCPUs (AMD EPYC, Intel Xeon).", "r²SCAN relaxation, 128 runs (168 atoms): 144 to 1,282 s each on 16 vCPUs (AMD EPYC, Intel Xeon).", "HSE06 single point, 4 runs (168 atoms): 447 to 1,241 s each on 16 vCPUs (AMD EPYC, Intel Xeon)."]}